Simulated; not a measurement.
{"formula": "SrCl2·2H2O", "space_group": "C2/c", "property": "Bader charges", "method": {"name": "r²SCAN+rVV10, with Bader's analysis of the density", "program": "our DFT code", "known_error": "In our tests on over 100 crystals, our DFT code's and VASP's mean charges of an element differed by 0.01 e in the median, and by about 0.3 e at most, in perchlorates, where our DFT code's match a calculation with all the electrons."}, "notes": ["A Bader charge is not an oxidation state: in a salt it's usually smaller, and in an alloy it also counts how the atoms share the space.", "Our own script averages the atoms' charges, and gives any maximum of the density on a bond between two like atoms of a non-metal or metalloid to those atoms.", "The remaining notes are on the crystal's structure and ground state.", "The gap in r²SCAN+rVV10 is typically 20 to 30% too narrow, by our tests."], "structure": {"cell": {"a": 11.596, "b": 6.359, "c": 6.633, "beta": 106.23}, "sites": [["Sr", "4e", 0, 0.2391, 0.25], ["O", "8f", 0.1094, 0.0837, 0.9734], ["H", "8f", 0.1222, 0.1966, 0.8799], ["H", "8f", 0.1904, 0.0466, 0.057], ["Cl", "8f", 0.1477, 0.4068, 0.6564]], "relaxed_in": "r²SCAN+rVV10", "starting_structure": "a measured one, of the deuterated compound, from the Crystallography Open Database"}, "values": {"mean_charges_e": {"Sr": 1.67, "O": -1.27, "H": 0.61, "Cl": -0.79}, "mean_basin_volumes_Å3": {"Sr": 17.6, "O": 16.3, "H": 1.9, "Cl": 29.7}}, "ground_state": {"method": "r²SCAN+rVV10", "program": "our DFT code", "energy_above_hull_meV_per_atom": 0, "magnetic_order": "none"}, "run_times": {"this_property": ["Our DFT code, r²SCAN+rVV10 single point with Bader charges (18 atoms, 180 k-points): 6 s on 16 vCPUs (Intel Xeon)."]}}